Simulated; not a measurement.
{"formula": "Ti6FeZn2", "space_group": "P-62m", "property": "a calculation that gave no result", "of": {"calculation": "a Mössbauer calculation", "settings": {"element": "Fe"}}, "method": {"name": "a Mössbauer calculation, for the crystal as relaxed in r²SCAN", "program": "dft"}, "notes": ["The remaining notes are on the crystal's structure and ground state.", "r²SCAN puts the magnetic metals Cr, Fe and Co too low in energy beside many of their compounds, so one that has been made can seem unstable, most of all where that element is among its competing phases.", "r²SCAN can give a metal moments that are too large, or that the real one lacks, and can choose the wrong order."], "structure": {"cell": {"a": 7.357, "c": 3.04}, "sites": [["Ti", "3f", 0.3898, 0, 0], ["Ti", "3g", 0.747, 0, 0.5], ["Fe", "1a", 0, 0, 0], ["Zn", "2d", "1/3", "2/3", 0.5]], "relaxed_in": "r²SCAN", "starting_structure": "a calculated one from the Alexandria database"}, "ground_state": {"method": "r²SCAN", "program": "dft", "energy_above_hull_meV_per_atom": 83, "magnetic_order": "antiferromagnetic"}, "notes_on_the_results": {"notes": ["The electrons settled in another state when they were calculated again."]}, "run_times": {"this_calculation": ["r²SCAN single point with electric field gradients, 2 runs (18 atoms, 672 k-points, spin-polarised): 11 to 15 min each on 16 vCPUs (Intel Xeon).", "r²SCAN single point with electric field gradients (18 atoms, 672 k-points, spin-polarised): 37 min on 32 vCPUs (Intel Xeon).", "Together these used 27 vCPU-hours."]}}